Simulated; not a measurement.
{"formula": "CaPbMnSe3", "space_group": "Cmcm", "property": "electric field gradients and quadrupole couplings", "method": {"name": "r²SCAN+rVV10", "program": "dft", "known_error": "In our tests on 74 crystals, none a known magnet or with a U, 83 quadrupole couplings lay typically 10% from the measured ones, but small ones can be far off, and in four salts with nearly degenerate d orbitals Fe's Mössbauer splittings were mostly 1.6 to 3 times too large."}, "notes": ["The gradients are for atoms at rest. Vzz is the tensor's principal value of largest size. A coupling is the size of eQVzz/h, for the isotope's tabulated quadrupole moment Q (Stone, IAEA, INDC(NDS)-0833, 2021). A site's number counts its element's sites in the structure's order.", "Spin–orbit coupling is left out, which can move the gradients at and beside Pb. In our tests it moved some heavy elements' by next to nothing, and Bi's in Bi₂Se₃ by over half.", "We haven't compared a gradient at Pb with measurement, so the known error doesn't cover it.", "The gradients are those of the magnetic state, whose order, uneven filling of the orbitals or slight distortion can give a site a gradient or an asymmetry that the structure's symmetry forbids. Where it makes a site's atoms differ, the largest is given. An NQR line leaves out the hyperfine field of that order, which would split it.", "The remaining notes are on the crystal's structure and ground state.", "Without spin–orbit coupling, the gap in r²SCAN+rVV10 of a compound of Pb, Bi or Po can be far wider than the real one, as it is in PbTe and Bi₂Te₃.", "With spin–orbit coupling a gap in r²SCAN+rVV10 is usually too narrow, so it needn't be nearer the real one than the gap without.", "r²SCAN+rVV10 can choose the wrong magnetic order, or give one to a crystal that really has none."], "caution": "Some of these results are doubtful; see the notes after them.", "structure": {"cell": {"a": 4.13, "b": 13.602, "c": 11.087}, "sites": [["Ca", "4a", 0, 0, 0], ["Pb", "4c", 0, 0.2369, 0.25], ["Mn", "4c", 0, 0.5259, 0.25], ["Se", "4c", 0, 0.9194, 0.25], ["Se", "8f", 0, 0.3584, 0.5756]], "relaxed_in": "r²SCAN+rVV10", "starting_structure": "a calculated one from the Open Quantum Materials Database"}, "values": {"sites": {"Ca": {"Vzz_1e21_V_per_m2": 0.55, "asymmetry": 0.12, "isotope": "43Ca", "quadrupole_coupling_size_MHz": 0.54, "highest_NQR_line_MHz": 0.116}, "Pb": {"Vzz_1e21_V_per_m2": -9.35, "asymmetry": 0.45}, "Mn": {"Vzz_1e21_V_per_m2": -1.41, "asymmetry": 0.89, "Vzz_axis": "along c", "isotope": "55Mn", "quadrupole_coupling_size_MHz": 11.2, "highest_NQR_line_MHz": 3.02}, "Se1": {"Vzz_1e21_V_per_m2": -8.63, "asymmetry": 0.34}, "Se2": {"Vzz_1e21_V_per_m2": 1.98, "asymmetry": 0.82}}}, "ground_state": {"method": "r²SCAN+rVV10", "program": "dft", "energy_above_hull_meV_per_atom": 93, "magnetic_order": "antiferromagnetic"}, "notes_on_the_results": {"notes": ["By Löwdin's projections, Mn's d orbitals hold 5.43 electrons, and dxy + dx²−y² − (dxz + dyz)/2 − dz² is −0.01, with z along the axis of Vzz. These counts move charge from anions to cations, so they compare only between sites with like neighbours, and to about 0.03 electron. A positive imbalance makes Vzz more positive, but uneven p orbitals, which aren't counted, often outweigh it.", "Where the asymmetry is near 1, Vzz's sign and axis say little.", "The remaining notes are on the crystal's structure and ground state.", "The ground state's band edges weren't searched for again with spin–orbit coupling, so its gap with that may be too wide."]}, "run_times": {"this_property": ["r²SCAN+rVV10 single point with electric field gradients (24 atoms, 72 k-points, spin-polarised): 31 s on 16 vCPUs (AMD EPYC).", "r²SCAN+rVV10 single point (24 atoms, 72 k-points, spin-polarised): 44 s on 16 vCPUs (AMD EPYC).", "Together these used 20 vCPU-minutes."]}}